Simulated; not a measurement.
{"series": "Ions by the loss of NMe2 from SiMe₄₋ₙ(NMe2)ₙ, in the gas", "what_changes": "the number of Me ligands that NMe2 replaces, n", "about": "These values are gathered from the members' own records, and the series may have further members that aren't given here. A pair of members is compared in the methods that have both. The methods disagree on it if two put it in opposite orders, each by more than any stated margin, and it's otherwise too close to tell if one is within that margin. Signs are counted likewise. A percentage is null where the mean size is within the margin. Agreement between methods doesn't show that they're right.", "quantities": [{"quantity": "the threshold at 0 K of dissociative attachment, with the electron on what is lost, in eV", "methods_and_checks": ["A threshold is the least energy that an electron has to bring for the parts at rest, with no barrier or resonance calculated, and a negative one means that the step gives out energy. Single points in PySCF, in a triple-zeta basis with diffuse functions (quadruple zeta for CCSD(T)), on ωB97X-D3(BJ) structures, with a shared spin–orbit shift and, unless the value is vertical, zero-point energy. A member may never have been made. Each ion has the lowest form that any start reached. Other isomers weren't searched for, and may lie lower. Thresholds of attachment aren't checked against measurements."], "members": [{"member": "e⁻ + SiMe3(NMe2) → SiMe3 + NMe2⁻", "ωB97M-V": 3.67, "PBE0-D3(BJ)": 3.43, "r²SCAN-D4": 3.3, "B2GP-PLYP-D3(BJ)": 3.58, "CCSD(T)": 3.61}, {"member": "e⁻ + SiMe2(NMe2)2 → SiMe2(NMe2) + NMe2⁻", "ωB97M-V": 3.7, "PBE0-D3(BJ)": 3.48, "r²SCAN-D4": 3.32, "B2GP-PLYP-D3(BJ)": 3.62, "CCSD(T)": 3.65}, {"member": "e⁻ + SiMe(NMe2)3 → SiMe(NMe2)2 + NMe2⁻", "ωB97M-V": 3.81, "PBE0-D3(BJ)": 3.55, "r²SCAN-D4": 3.39, "B2GP-PLYP-D3(BJ)": 3.71}, {"member": "e⁻ + Si(NMe2)4 → Si(NMe2)3 + NMe2⁻", "ωB97M-V": 3.85, "PBE0-D3(BJ)": 3.59, "r²SCAN-D4": 3.4, "B2GP-PLYP-D3(BJ)": 3.74}], "agreement": {"margin": 0.05, "all methods": {"on_each_member's_sign": {"agree": 4, "disagree": 0}, "on_each_pair's_order": {"agree": 4, "disagree": 0, "too_close_to_tell": 2}}, "PBE0-D3(BJ) against ωB97M-V": {"on_each_member's_sign": {"agree": 4, "disagree": 0}, "on_each_pair's_order": {"agree": 4, "disagree": 0, "too_close_to_tell": 2}, "mean_difference": -0.245, "mean_absolute_difference_as_percent_of_the_mean_size": 6.5, "mean_absolute_difference_in_changes_between_members_as_percent_of_their_mean_size": 21.5}, "r²SCAN-D4 against ωB97M-V": {"on_each_member's_sign": {"agree": 4, "disagree": 0}, "on_each_pair's_order": {"agree": 4, "disagree": 0, "too_close_to_tell": 2}, "mean_difference": -0.405, "mean_absolute_difference_as_percent_of_the_mean_size": 10.8, "mean_absolute_difference_in_changes_between_members_as_percent_of_their_mean_size": 43.1}, "B2GP-PLYP-D3(BJ) against ωB97M-V": {"on_each_member's_sign": {"agree": 4, "disagree": 0}, "on_each_pair's_order": {"agree": 4, "disagree": 0, "too_close_to_tell": 2}, "mean_difference": -0.095, "mean_absolute_difference_as_percent_of_the_mean_size": 2.5, "mean_absolute_difference_in_changes_between_members_as_percent_of_their_mean_size": 15.4}, "CCSD(T) against ωB97M-V": {"on_each_member's_sign": {"agree": 2, "disagree": 0}, "on_each_pair's_order": {"agree": 0, "disagree": 0, "too_close_to_tell": 1}, "mean_difference": -0.055, "mean_absolute_difference_as_percent_of_the_mean_size": 1.5, "mean_absolute_difference_in_changes_between_members_as_percent_of_their_mean_size": null}}}, {"quantity": "the threshold at 0 K of dissociative ionisation, in eV", "methods_and_checks": ["A threshold is the least energy that an electron has to bring for the parts at rest, with no barrier or resonance calculated, and a negative one means that the step gives out energy. Single points in PySCF, in a triple-zeta basis with diffuse functions (quadruple zeta for CCSD(T)), on ωB97X-D3(BJ) structures, with a shared spin–orbit shift and, unless the value is vertical, zero-point energy. A member may never have been made. Each ion has the lowest form that any start reached. Other isomers weren't searched for, and may lie lower. The check that follows covers only the members that are marked as within it. On 16 measured thresholds of dissociative ionisation (of halomethanes, three hydrides and three carbonyls), ωB97M-V is off by a mean of 0.25 eV (2.1%), which passes the limit of 3% that was set beforehand, as do its trends."], "members": [{"member": "e⁻ + SiMe3(NMe2) → SiMe3⁺ + NMe2 + 2 e⁻", "ωB97M-V": 10.18, "PBE0-D3(BJ)": 10.07, "r²SCAN-D4": 9.99, "B2GP-PLYP-D3(BJ)": 10.21, "CCSD(T)": 10.38}, {"member": "e⁻ + SiMe2(NMe2)2 → SiMe2(NMe2)⁺ + NMe2 + 2 e⁻", "ωB97M-V": 9.48, "PBE0-D3(BJ)": 9.36, "r²SCAN-D4": 9.24, "B2GP-PLYP-D3(BJ)": 9.45, "CCSD(T)": 9.59}, {"member": "e⁻ + SiMe(NMe2)3 → SiMe(NMe2)2⁺ + NMe2 + 2 e⁻", "ωB97M-V": 9.28, "PBE0-D3(BJ)": 9.15, "r²SCAN-D4": 9.01, "B2GP-PLYP-D3(BJ)": 9.21}, {"member": "e⁻ + Si(NMe2)4 → Si(NMe2)3⁺ + NMe2 + 2 e⁻", "ωB97M-V": 9.09, "PBE0-D3(BJ)": 8.97, "r²SCAN-D4": 8.82, "B2GP-PLYP-D3(BJ)": 9.0}], "agreement": {"margin": 0.05, "all methods": {"on_each_member's_sign": {"agree": 4, "disagree": 0}, "on_each_pair's_order": {"agree": 6, "disagree": 0}}, "PBE0-D3(BJ) against ωB97M-V": {"on_each_member's_sign": {"agree": 4, "disagree": 0}, "on_each_pair's_order": {"agree": 6, "disagree": 0}, "mean_difference": -0.12, "mean_absolute_difference_as_percent_of_the_mean_size": 1.3, "mean_absolute_difference_in_changes_between_members_as_percent_of_their_mean_size": 1.7}, "r²SCAN-D4 against ωB97M-V": {"on_each_member's_sign": {"agree": 4, "disagree": 0}, "on_each_pair's_order": {"agree": 6, "disagree": 0}, "mean_difference": -0.242, "mean_absolute_difference_as_percent_of_the_mean_size": 2.6, "mean_absolute_difference_in_changes_between_members_as_percent_of_their_mean_size": 7.8}, "B2GP-PLYP-D3(BJ) against ωB97M-V": {"on_each_member's_sign": {"agree": 4, "disagree": 0}, "on_each_pair's_order": {"agree": 6, "disagree": 0}, "mean_difference": -0.04, "mean_absolute_difference_as_percent_of_the_mean_size": 0.6, "mean_absolute_difference_in_changes_between_members_as_percent_of_their_mean_size": 11.5}, "CCSD(T) against ωB97M-V": {"on_each_member's_sign": {"agree": 2, "disagree": 0}, "on_each_pair's_order": {"agree": 1, "disagree": 0}, "mean_difference": 0.155, "mean_absolute_difference_as_percent_of_the_mean_size": 1.6, "mean_absolute_difference_in_changes_between_members_as_percent_of_their_mean_size": 12.9}}}, {"quantity": "the threshold at 0 K of dissociative attachment, with the electron on what remains, in eV", "methods_and_checks": ["A threshold is the least energy that an electron has to bring for the parts at rest, with no barrier or resonance calculated, and a negative one means that the step gives out energy. Single points in PySCF, in a triple-zeta basis with diffuse functions (quadruple zeta for CCSD(T)), on ωB97X-D3(BJ) structures, with a shared spin–orbit shift and, unless the value is vertical, zero-point energy. A member may never have been made. Each ion has the lowest form that any start reached. Other isomers weren't searched for, and may lie lower. Thresholds of attachment aren't checked against measurements."], "members": [{"member": "e⁻ + SiMe3(NMe2) → SiMe3⁻ + NMe2", "ωB97M-V": 3.21, "PBE0-D3(BJ)": 3.12, "r²SCAN-D4": 3.01, "B2GP-PLYP-D3(BJ)": 3.27, "CCSD(T)": 3.21}, {"member": "e⁻ + SiMe2(NMe2)2 → SiMe2(NMe2)⁻ + NMe2", "ωB97M-V": 3.26, "PBE0-D3(BJ)": 3.18, "r²SCAN-D4": 3.06, "B2GP-PLYP-D3(BJ)": 3.34, "CCSD(T)": 3.27}, {"member": "e⁻ + SiMe(NMe2)3 → SiMe(NMe2)2⁻ + NMe2", "ωB97M-V": 3.25, "PBE0-D3(BJ)": 3.16, "r²SCAN-D4": 3.01, "B2GP-PLYP-D3(BJ)": 3.33}, {"member": "e⁻ + Si(NMe2)4 → Si(NMe2)3⁻ + NMe2", "ωB97M-V": 3.18, "PBE0-D3(BJ)": 3.09, "r²SCAN-D4": 2.94, "B2GP-PLYP-D3(BJ)": 3.27}], "agreement": {"margin": 0.05, "all methods": {"on_each_member's_sign": {"agree": 4, "disagree": 0}, "on_each_pair's_order": {"agree": 2, "disagree": 0, "too_close_to_tell": 4}}, "PBE0-D3(BJ) against ωB97M-V": {"on_each_member's_sign": {"agree": 4, "disagree": 0}, "on_each_pair's_order": {"agree": 2, "disagree": 0, "too_close_to_tell": 4}, "mean_difference": -0.0875, "mean_absolute_difference_as_percent_of_the_mean_size": 2.7, "mean_absolute_difference_in_changes_between_members_as_percent_of_their_mean_size": null}, "r²SCAN-D4 against ωB97M-V": {"on_each_member's_sign": {"agree": 4, "disagree": 0}, "on_each_pair's_order": {"agree": 2, "disagree": 0, "too_close_to_tell": 4}, "mean_difference": -0.22, "mean_absolute_difference_as_percent_of_the_mean_size": 6.8, "mean_absolute_difference_in_changes_between_members_as_percent_of_their_mean_size": null}, "B2GP-PLYP-D3(BJ) against ωB97M-V": {"on_each_member's_sign": {"agree": 4, "disagree": 0}, "on_each_pair's_order": {"agree": 2, "disagree": 0, "too_close_to_tell": 4}, "mean_difference": 0.0775, "mean_absolute_difference_as_percent_of_the_mean_size": 2.4, "mean_absolute_difference_in_changes_between_members_as_percent_of_their_mean_size": null}, "CCSD(T) against ωB97M-V": {"on_each_member's_sign": {"agree": 2, "disagree": 0}, "on_each_pair's_order": {"agree": 0, "disagree": 0, "too_close_to_tell": 1}, "mean_difference": 0.005, "mean_absolute_difference_as_percent_of_the_mean_size": 0.2, "mean_absolute_difference_in_changes_between_members_as_percent_of_their_mean_size": null}}}]}